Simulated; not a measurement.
{"formula": "CaVP2O7", "space_group": "P-1", "property": "effective masses", "method": {"name": "r²SCAN+U without spin–orbit coupling or phonons, as the bare bands' conductivity masses, averaged over each edge's carriers at 300 K", "program": "The DFT code and BoltzTraP2 26.3.1"}, "notes": ["A carrier's mass is the harmonic mean over directions.", "The distance to the next band is the least at one k-point, among the states within 0.1 eV of the edge.", "The moments are held in their order, which a real crystal may have lost at 300 K. Another order, even of nearly the same energy, can halve or double a heavy mass.", "Values are capped at 50 mₑ. A heavier mass is only rough, and the interpolation's noise can make it far too light.", "These masses can depend strongly on the U, and with the same U two codes differed by a quarter in one of our tests. Real carriers in such a crystal may hop as small polarons, which are left out.", "The remaining notes are on the crystal's structure and ground state.", "In our tests on oxides, the gap in r²SCAN with a U missed measured ones by 0.5 eV on average, and was about as often too wide as too narrow.", "r²SCAN+U can choose the wrong magnetic order, or give one to a crystal that really has none."], "caution": "Some of these results are doubtful; see the notes after them.", "values": {"electron_mass_mₑ": 0.56, "electron_masses_by_direction_mₑ": {"at 16° from [11−1]": 0.52, "at 26° from [1−11]": 0.54, "at 16° from b": 0.63}, "electron_density_of_states_mass_mₑ": 0.55, "effective_density_of_conduction_states_at_300_K_per_cm3": 1e+19, "distance_to_the_next_conduction_band_of_its_spin_eV": 0.27, "hole_mass_mₑ": "over 50", "hole_masses_by_direction_mₑ": {"along b": 35, "normal to the bc plane": "over 50", "normal to the ab plane": "over 50"}, "hole_density_of_states_mass_mₑ": 22, "effective_density_of_valence_states_at_300_K_per_cm3": 2.7e+21, "distance_to_the_next_valence_band_of_its_spin_eV": 0.0}, "structure": {"cell": {"a": 6.493, "b": 6.59, "c": 6.606, "alpha": 66.01, "beta": 87.29, "gamma": 82.97}, "sites": [["Ca", "2i", 0.1284, 0.2363, 0.3105], ["V", "2i", 0.3508, 0.3988, 0.7225], ["P", "2i", 0.1428, 0.7353, 0.2415], ["P", "2i", 0.3725, 0.8631, 0.8215], ["O", "2i", 0.0248, 0.3839, 0.8052], ["O", "2i", 0.0648, 0.8817, 0.3596], ["O", "2i", 0.2317, 0.8999, 0.0155], ["O", "2i", 0.2636, 0.708, 0.757], ["O", "2i", 0.322, 0.5543, 0.3612], ["O", "2i", 0.3733, 0.1003, 0.6468], ["O", "2i", 0.414, 0.2423, 0.0762]], "relaxed_in": "r²SCAN+U (U = 1 eV on V)", "starting_structure": "a calculated one from the Materials Project"}, "ground_state": {"method": "r²SCAN+U", "program": "dft", "energy_above_hull_meV_per_atom": 0, "magnetic_order": "antiferromagnetic"}, "notes_on_the_results": {"notes": ["Holes: 35.3 mₑ along b, 210 normal to the bc plane and 6300 normal to the ab plane, with a harmonic mean of 90. Their density-of-states mass, with all bands and valleys, is 22.5 mₑ. At the edge's own wavevector, the next band of its spin lies 0.10 eV lower. Among the states within 0.1 eV of the edge, that vertical distance falls to zero.", "The magnetic cell is twice as large as the crystal's primitive cell. That folds the bands, so the next band can be the same one, brought from another wavevector."], "on_the_method": {"known_error": "We have no test on magnets or on bands as narrow as its holes', whose masses depend strongly on the functional and the U, and whose real carriers often hop as small polarons."}}, "run_times": {"this_property": ["r²SCAN+U single point with band energies, 5 runs (44 atoms, 90 k-points, spin-polarised): from 79 s (bands at 176 k-points) to 3.4 min (bands at 320 k-points) on 16 vCPUs (AMD EPYC), summing to 11 min.", "BoltzTraP2, band interpolation and Boltzmann transport (44 atoms, 20 bands, 312 irreducible k-points): 7 s on 4 vCPUs (AMD EPYC).", "Together these used 2.9 vCPU-hours."]}}